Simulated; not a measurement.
{"formula": "SrMgF4", "space_group": "P2_1", "property": "an insulator's quasiparticle gap, as photoemission measures it", "method": {"name": "G₀W₀, starting from the crystal as relaxed in r²SCAN", "program": "dft", "settings": {"start": "PBE"}, "as_run": ["G₀W₀ from PBE, by the DFT code, on the structure that r²SCAN relaxed in the DFT code, with the screening's full dependence on frequency and without spin–orbit coupling or phonons."], "by_quantity": ["band gap, least direct gap: G₀W₀ from PBE"], "in_general": "One step of many-body perturbation theory corrects a starting functional's band edges for screened exchange and correlation. Excitons, phonons and spin–orbit coupling, which usually lower absorption edges, are left out. Started from r²SCAN it averaged 0.1 eV above 24 simple solids' measured gaps, and started from HSE06 0.3, scattering by 0.2. From r²SCAN, shallow filled d levels left gaps too narrow, by 1.4 eV in CuCl and 0.5 in ZnO, probably partly because our basis is incomplete. The DFT code calculates the quasiparticle levels. Our own scripts extrapolate them in plane waves and k-points, interpolate the corrections onto the crystal's denser bands, and for heavy atoms may estimate spin–orbit coupling from its effect in r²SCAN.", "caveats": ["One step of GW depends on its start. From PBE it usually leaves gaps too narrow, most with shallow filled d levels, or where it more than doubles PBE's gap."]}, "notes": ["G₀W₀ from PBE, by the DFT code, on the structure that r²SCAN relaxed in the DFT code, with the screening's full dependence on frequency and without spin–orbit coupling or phonons."], "caution": "Some of these results are doubtful; see the notes after them.", "structure": {"cell": {"a": 7.473, "b": 16.888, "c": 7.801, "beta": 105}, "sites": [["Sr", "2a", 0.1576, 0, 0.1632], ["Sr", "2a", 0.1521, 0.67, 0.6604], ["Sr", "2a", 0.1681, 0.3349, 0.6652], ["Sr", "2a", 0.1821, 0.6799, 0.1679], ["Sr", "2a", 0.2151, 0.0187, 0.683], ["Sr", "2a", 0.2318, 0.3542, 0.1828], ["Mg", "2a", 0.3263, 0.8596, 0.4563], ["Mg", "2a", 0.3262, 0.8571, 0.9559], ["Mg", "2a", 0.3319, 0.1936, 0.9598], ["Mg", "2a", 0.3387, 0.1927, 0.4557], ["Mg", "2a", 0.3383, 0.5245, 0.4621], ["Mg", "2a", 0.3428, 0.5251, 0.9584], ["F", "2a", 0.0892, 0.9198, 0.8712], ["F", "2a", 0.0958, 0.5839, 0.3864], ["F", "2a", 0.0984, 0.9248, 0.4287], ["F", "2a", 0.1006, 0.2591, 0.9276], ["F", "2a", 0.113, 0.2598, 0.3744], ["F", "2a", 0.1118, 0.5888, 0.9134], ["F", "2a", 0.16, 0.7656, 0.4276], ["F", "2a", 0.171, 0.1002, 0.4007], ["F", "2a", 0.172, 0.4334, 0.9029], ["F", "2a", 0.177, 0.0989, 0.9388], ["F", "2a", 0.2124, 0.4256, 0.446], ["F", "2a", 0.2091, 0.756, 0.9098], ["F", "2a", 0.275, 0.1906, 0.6921], ["F", "2a", 0.2763, 0.859, 0.1942], ["F", "2a", 0.3372, 0.5467, 0.7099], ["F", "2a", 0.3495, 0.507, 0.2118], ["F", "2a", 0.3821, 0.8705, 0.7192], ["F", "2a", 0.3841, 0.2072, 0.2193], ["F", "2a", 0.4206, 0.9723, 0.4557], ["F", "2a", 0.4237, 0.9681, 0.0051], ["F", "2a", 0.4312, 0.3054, 0.9497], ["F", "2a", 0.4344, 0.634, 0.4464], ["F", "2a", 0.4515, 0.2982, 0.5249], ["F", "2a", 0.4521, 0.63, 0.0381]], "relaxed_in": "r²SCAN", "starting_structure": "a measured one from the Crystallography Open Database"}, "values": {"band_gap_by_G₀W₀_from_PBE_in_eV": 11.23, "least_direct_gap_by_G₀W₀_from_PBE_in_eV": 11.23, "excess_of_the_least_direct_gap_over_the_band_gap_by_G₀W₀_from_PBE_in_eV": 0}, "notes_on_the_results": {"notes": ["Band gap by G₀W₀: 11.23 eV, direct, at Γ. Other k-points, in another valley or along a flat band, lie so near an edge in energy that whether the gap is direct is too close to tell. Taken at face value, the valence band is 0.02 eV lower at the zone-boundary point k = (0, 0, 0.5) than at Γ. Here k is in the reciprocal axes of the conventional cell.", "In PBE, G₀W₀'s two edge states lie 6.93 eV apart. With bare exact exchange in place of PBE's exchange and correlation they would lie 19.2 eV apart, so screening takes back 8.0 eV. The quasiparticles' weights Z are 0.81 at the top and 0.89 at the bottom.", "Convergence: 6 k-points, with the screening and the empty bands cut off at 100 eV, give an unconverged 10.44 eV. Extrapolating the mesh, from 3 and 6 points, changes that by −0.01 eV. Extrapolating the basis, by runs with harder PAW files and cutoffs of up to 260 eV on a coarser mesh, and by a remainder that is fitted to higher cutoffs in small cells, changes it by +0.80 eV. The numerical error is about ±0.16 eV, mostly from the basis.", "Spin–orbit coupling changes r²SCAN's gap by under 0.02 eV."], "on_the_method": {"caveats": ["The numerical error is about ±0.16 eV, mostly from the basis."], "uncertainty_of_the_calculation": {"band gap": "0.16 eV"}}}, "run_times": {"this_calculation": ["G₀W₀@PBE quasiparticle energies with their ground state, 4 runs (72 atoms): from 16 min (3 k-points, 2,447 bands, 100 eV screening cutoff) to 3.9 h (2 k-points, 9,340 bands, 260 eV screening cutoff) on 60 vCPUs (AMD EPYC), summing to 5.5 h.", "G₀W₀@PBE quasiparticle energies with their ground state, 2 runs (72 atoms, 2 k-points): 11 min (2,447 bands, 100 eV screening cutoff) and 29 min (2,611 bands, 105 eV screening cutoff) on 16 vCPUs (AMD EPYC).", "r²SCAN single point with band energies (72 atoms, 12 k-points, bands at 3 k-points): 26 s on 16 vCPUs (AMD EPYC).", "r²SCAN+SOC single point with band energies (72 atoms, 12 k-points, with a search for the band edges over many further k-points): 4.3 min on 16 vCPUs (Intel Xeon).", "Together these used 344 vCPU-hours."]}}